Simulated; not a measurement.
{"formula": "Ti5Rh4Pt", "space_group": "P4/mmm", "property": "magnetic moments under pressure", "method": {"name": "r²SCAN, from cells of slightly less and more volume with the shape and atoms relaxed, at 0 K", "program": "dft", "known_error": "In our tests of r²SCAN on three strongly magnetic metals, the net moment's fall with pressure was within 12% of the measured one in two of them, but three times too small in YFe₂, and in 29 crystals whose d ln m/d ln V was 1 or more, another meta-GGA found no magnetic order in half, and typically differed by a factor of two in the rest."}, "notes": ["The values leave out spin–orbit coupling.", "The remaining notes are on the crystal's structure and ground state.", "r²SCAN can give a metal moments that are too large, or that the real one lacks, and can choose the wrong order."], "caution": "The crystal's structure or ground state is in some doubt; see the notes after the results.", "values": {"log_moment_slope_with_log_volume": 2.11, "hydrostatic_bulk_modulus_GPa": 195}, "structure": {"cell": {"a": 2.919, "c": 17.508}, "sites": [["Ti", "1a", 0, 0, 0], ["Ti", "2g", 0, 0, 0.1966], ["Ti", "2g", 0, 0, 0.3928], ["Rh", "2h", 0.5, 0.5, 0.1035], ["Rh", "2h", 0.5, 0.5, 0.2897], ["Pt", "1d", 0.5, 0.5, 0.5]], "relaxed_in": "r²SCAN", "starting_structure": "a calculated one from the Alexandria database"}, "ground_state": {"method": "r²SCAN", "program": "dft", "energy_above_hull_meV_per_atom": 30, "magnetic_order": "antiferromagnetic", "kind_of_order_is_decided_in_this_method": false}, "notes_on_the_results": {"notes": ["With 2% less and more volume (steps of 0.02 in ln V), and the shape and atoms relaxed, in the same magnetic order, the pressure changes by +4.09 and −3.71 GPa, which is a bulk modulus of 195 GPa. Each 1% of volume changes a by 0.37% and c by 0.27%.", "The integral of the spin density's size, which is 0.22 μB per atom, changes by −3.80% when squeezed and by +4.66% when stretched, so d ln m/d ln V is 2.11.", "The remaining notes are on the crystal's structure and ground state.", "The magnetic order is undecided, since the lowest states are too close to rank with confidence."]}, "run_times": {"this_property": ["r²SCAN relaxation in a fixed cell, 7 runs (20 atoms, 288 k-points, spin-polarised): from 27 s (2 steps) to 2.5 min (4 steps) on 16 vCPUs, summing to 8.2 min."]}}